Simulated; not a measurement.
{"series": "Ions by the loss of X from IrF2X, in the gas", "what_changes": "the ligand X", "about": "These values are gathered from the members' own records, and the series may have further members that aren't given here. A pair of members is compared in the methods that have both. The methods disagree on it if two put it in opposite orders, each by more than any stated margin, and it's otherwise too close to tell if one is within that margin. Signs are counted likewise. A percentage is null where the mean size is within the margin. Agreement between methods doesn't show that they're right.", "quantities": [{"quantity": "the threshold at 0 K of dissociative attachment, with the electron on what is lost, in eV", "methods_and_checks": ["A threshold is the least energy that an electron has to bring for the parts at rest, with no barrier or resonance calculated, and a negative one means that the step gives out energy. Single points in PySCF, in a triple-zeta basis with diffuse functions (quadruple zeta for CCSD(T)), on ωB97X-D3(BJ) structures, with a shared spin–orbit shift and, unless the value is vertical, zero-point energy. A member may never have been made. Each ion has the lowest form that any start reached. Other isomers weren't searched for, and may lie lower. Thresholds of attachment aren't checked against measurements."], "members": [{"member": "e⁻ + IrHF2 → IrF2 + H⁻ (X = H)", "ωB97M-V": 1.86, "PBE0-D3(BJ)": 2.14, "r²SCAN-D4": 2.48, "B2GP-PLYP-D3(BJ)": 2.21, "CCSD(T)": 2.1}, {"member": "e⁻ + IrMeF2 → IrF2 + CH3⁻ (X = Me)", "ωB97M-V": 2.3, "PBE0-D3(BJ)": 2.58, "r²SCAN-D4": 2.92, "B2GP-PLYP-D3(BJ)": 2.58, "CCSD(T)": 2.49}, {"member": "e⁻ + IrF3 → IrF2 + F⁻ (X = F)", "ωB97M-V": -0.35, "PBE0-D3(BJ)": -0.14, "r²SCAN-D4": 0.35, "B2GP-PLYP-D3(BJ)": -0.31, "CCSD(T)": -0.27}, {"member": "e⁻ + IrF2Cl → IrF2 + Cl⁻ (X = Cl)", "ωB97M-V": -1.19, "PBE0-D3(BJ)": -0.91, "r²SCAN-D4": -0.53, "B2GP-PLYP-D3(BJ)": -1.0, "CCSD(T)": -1.03}, {"member": "e⁻ + IrF2(NH2) → IrF2 + NH2⁻ (X = NH2, amido)", "ωB97M-V": 1.78, "PBE0-D3(BJ)": 2.1, "r²SCAN-D4": 2.41, "B2GP-PLYP-D3(BJ)": 2.1, "CCSD(T)": 1.98}, {"member": "e⁻ + IrF2(OH) → IrF2 + OH⁻ (X = OH, hydroxo)", "ωB97M-V": 0.73, "PBE0-D3(BJ)": 1.01, "r²SCAN-D4": 1.46, "B2GP-PLYP-D3(BJ)": 0.86, "CCSD(T)": 0.83}], "agreement": {"margin": 0.05, "all methods": {"on_each_member's_sign": {"agree": 5, "disagree": 1}, "on_each_pair's_order": {"agree": 14, "disagree": 0, "too_close_to_tell": 1}}, "PBE0-D3(BJ) against ωB97M-V": {"on_each_member's_sign": {"agree": 6, "disagree": 0}, "on_each_pair's_order": {"agree": 14, "disagree": 0, "too_close_to_tell": 1}, "mean_difference": 0.275, "mean_absolute_difference_as_percent_of_the_mean_size": 20.1, "mean_absolute_difference_in_changes_between_members_as_percent_of_their_mean_size": 2.2}, "r²SCAN-D4 against ωB97M-V": {"on_each_member's_sign": {"agree": 5, "disagree": 1}, "on_each_pair's_order": {"agree": 15, "disagree": 0}, "mean_difference": 0.66, "mean_absolute_difference_as_percent_of_the_mean_size": 48.2, "mean_absolute_difference_in_changes_between_members_as_percent_of_their_mean_size": 3.3}, "B2GP-PLYP-D3(BJ) against ωB97M-V": {"on_each_member's_sign": {"agree": 6, "disagree": 0}, "on_each_pair's_order": {"agree": 15, "disagree": 0}, "mean_difference": 0.218, "mean_absolute_difference_as_percent_of_the_mean_size": 16.0, "mean_absolute_difference_in_changes_between_members_as_percent_of_their_mean_size": 8.8}, "CCSD(T) against ωB97M-V": {"on_each_member's_sign": {"agree": 6, "disagree": 0}, "on_each_pair's_order": {"agree": 15, "disagree": 0}, "mean_difference": 0.162, "mean_absolute_difference_as_percent_of_the_mean_size": 11.8, "mean_absolute_difference_in_changes_between_members_as_percent_of_their_mean_size": 4.5}}}, {"quantity": "the threshold at 0 K of dissociative ionisation, in eV", "methods_and_checks": ["A threshold is the least energy that an electron has to bring for the parts at rest, with no barrier or resonance calculated, and a negative one means that the step gives out energy. Single points in PySCF, in a triple-zeta basis with diffuse functions (quadruple zeta for CCSD(T)), on ωB97X-D3(BJ) structures, with a shared spin–orbit shift and, unless the value is vertical, zero-point energy. A member may never have been made. Each ion has the lowest form that any start reached. Other isomers weren't searched for, and may lie lower. The check that follows covers only the members that are marked as within it. On 16 measured thresholds of dissociative ionisation (of halomethanes, three hydrides and three carbonyls), ωB97M-V is off by a mean of 0.25 eV (2.1%), which passes the limit of 3% that was set beforehand, as do its trends."], "members": [{"member": "e⁻ + IrHF2 → IrF2⁺ + H + 2 e⁻ (X = H)", "ωB97M-V": 13.32, "PBE0-D3(BJ)": 13.18, "r²SCAN-D4": 13.26, "B2GP-PLYP-D3(BJ)": 13.28, "CCSD(T)": 13.35}, {"member": "e⁻ + IrMeF2 → IrF2⁺ + CH3 + 2 e⁻ (X = Me)", "ωB97M-V": 13.05, "PBE0-D3(BJ)": 12.96, "r²SCAN-D4": 12.9, "B2GP-PLYP-D3(BJ)": 13.09, "CCSD(T)": 13.07}, {"member": "e⁻ + IrF3 → IrF2⁺ + F + 2 e⁻ (X = F)", "ωB97M-V": 13.69, "PBE0-D3(BJ)": 13.53, "r²SCAN-D4": 13.74, "B2GP-PLYP-D3(BJ)": 13.6, "CCSD(T)": 13.6}, {"member": "e⁻ + IrF2Cl → IrF2⁺ + Cl + 2 e⁻ (X = Cl)", "ωB97M-V": 13.1, "PBE0-D3(BJ)": 13.06, "r²SCAN-D4": 13.15, "B2GP-PLYP-D3(BJ)": 13.07, "CCSD(T)": 13.02}, {"member": "e⁻ + IrF2(NH2) → IrF2⁺ + NH2 + 2 e⁻ (X = NH2, amido)", "ωB97M-V": 13.16, "PBE0-D3(BJ)": 13.09, "r²SCAN-D4": 13.05, "B2GP-PLYP-D3(BJ)": 13.31, "CCSD(T)": 13.23}, {"member": "e⁻ + IrF2(OH) → IrF2⁺ + OH + 2 e⁻ (X = OH, hydroxo)", "ωB97M-V": 13.14, "PBE0-D3(BJ)": 13.05, "r²SCAN-D4": 13.18, "B2GP-PLYP-D3(BJ)": 13.16, "CCSD(T)": 13.13}], "agreement": {"margin": 0.05, "all methods": {"on_each_member's_sign": {"agree": 6, "disagree": 0}, "on_each_pair's_order": {"agree": 10, "disagree": 2, "too_close_to_tell": 3}}, "PBE0-D3(BJ) against ωB97M-V": {"on_each_member's_sign": {"agree": 6, "disagree": 0}, "on_each_pair's_order": {"agree": 11, "disagree": 0, "too_close_to_tell": 4}, "mean_difference": -0.0983, "mean_absolute_difference_as_percent_of_the_mean_size": 0.7, "mean_absolute_difference_in_changes_between_members_as_percent_of_their_mean_size": 20.9}, "r²SCAN-D4 against ωB97M-V": {"on_each_member's_sign": {"agree": 6, "disagree": 0}, "on_each_pair's_order": {"agree": 11, "disagree": 1, "too_close_to_tell": 3}, "mean_difference": -0.03, "mean_absolute_difference_as_percent_of_the_mean_size": 0.6, "mean_absolute_difference_in_changes_between_members_as_percent_of_their_mean_size": 40.7}, "B2GP-PLYP-D3(BJ) against ωB97M-V": {"on_each_member's_sign": {"agree": 6, "disagree": 0}, "on_each_pair's_order": {"agree": 11, "disagree": 0, "too_close_to_tell": 4}, "mean_difference": 0.00833, "mean_absolute_difference_as_percent_of_the_mean_size": 0.5, "mean_absolute_difference_in_changes_between_members_as_percent_of_their_mean_size": 38.4}, "CCSD(T) against ωB97M-V": {"on_each_member's_sign": {"agree": 6, "disagree": 0}, "on_each_pair's_order": {"agree": 12, "disagree": 0, "too_close_to_tell": 3}, "mean_difference": -0.01, "mean_absolute_difference_as_percent_of_the_mean_size": 0.4, "mean_absolute_difference_in_changes_between_members_as_percent_of_their_mean_size": 29.9}}}, {"quantity": "the threshold at 0 K of dissociative attachment, with the electron on what remains, in eV", "methods_and_checks": ["A threshold is the least energy that an electron has to bring for the parts at rest, with no barrier or resonance calculated, and a negative one means that the step gives out energy. Single points in PySCF, in a triple-zeta basis with diffuse functions (quadruple zeta for CCSD(T)), on ωB97X-D3(BJ) structures, with a shared spin–orbit shift and, unless the value is vertical, zero-point energy. A member may never have been made. Each ion has the lowest form that any start reached. Other isomers weren't searched for, and may lie lower. Thresholds of attachment aren't checked against measurements."], "members": [{"member": "e⁻ + IrHF2 → IrF2⁻ + H (X = H)", "ωB97M-V": 0.12, "PBE0-D3(BJ)": 0.17, "r²SCAN-D4": 0.35, "B2GP-PLYP-D3(BJ)": 0.0, "CCSD(T)": 0.04}, {"member": "e⁻ + IrMeF2 → IrF2⁻ + CH3 (X = Me)", "ωB97M-V": -0.15, "PBE0-D3(BJ)": -0.04, "r²SCAN-D4": -0.01, "B2GP-PLYP-D3(BJ)": -0.19, "CCSD(T)": -0.24}, {"member": "e⁻ + IrF3 → IrF2⁻ + F (X = F)", "ωB97M-V": 0.49, "PBE0-D3(BJ)": 0.53, "r²SCAN-D4": 0.83, "B2GP-PLYP-D3(BJ)": 0.32, "CCSD(T)": 0.29}, {"member": "e⁻ + IrF2Cl → IrF2⁻ + Cl (X = Cl)", "ωB97M-V": -0.1, "PBE0-D3(BJ)": 0.06, "r²SCAN-D4": 0.24, "B2GP-PLYP-D3(BJ)": -0.22, "CCSD(T)": -0.29}, {"member": "e⁻ + IrF2(NH2) → IrF2⁻ + NH2 (X = NH2, amido)", "ωB97M-V": -0.05, "PBE0-D3(BJ)": 0.09, "r²SCAN-D4": 0.14, "B2GP-PLYP-D3(BJ)": 0.03, "CCSD(T)": -0.08}, {"member": "e⁻ + IrF2(OH) → IrF2⁻ + OH (X = OH, hydroxo)", "ωB97M-V": -0.06, "PBE0-D3(BJ)": 0.04, "r²SCAN-D4": 0.27, "B2GP-PLYP-D3(BJ)": -0.12, "CCSD(T)": -0.17}], "agreement": {"margin": 0.05, "all methods": {"on_each_member's_sign": {"agree": 1, "disagree": 3, "too_close_to_tell": 2}, "on_each_pair's_order": {"agree": 10, "disagree": 2, "too_close_to_tell": 3}}, "PBE0-D3(BJ) against ωB97M-V": {"on_each_member's_sign": {"agree": 2, "disagree": 1, "too_close_to_tell": 3}, "on_each_pair's_order": {"agree": 11, "disagree": 0, "too_close_to_tell": 4}, "mean_difference": 0.1, "mean_absolute_difference_as_percent_of_the_mean_size": 61.9, "mean_absolute_difference_in_changes_between_members_as_percent_of_their_mean_size": 22.7}, "r²SCAN-D4 against ωB97M-V": {"on_each_member's_sign": {"agree": 2, "disagree": 2, "too_close_to_tell": 2}, "on_each_pair's_order": {"agree": 11, "disagree": 0, "too_close_to_tell": 4}, "mean_difference": 0.262, "mean_absolute_difference_as_percent_of_the_mean_size": 161.9, "mean_absolute_difference_in_changes_between_members_as_percent_of_their_mean_size": 40.1}, "B2GP-PLYP-D3(BJ) against ωB97M-V": {"on_each_member's_sign": {"agree": 4, "disagree": 0, "too_close_to_tell": 2}, "on_each_pair's_order": {"agree": 10, "disagree": 0, "too_close_to_tell": 5}, "mean_difference": -0.0717, "mean_absolute_difference_as_percent_of_the_mean_size": 60.8, "mean_absolute_difference_in_changes_between_members_as_percent_of_their_mean_size": 40.1}, "CCSD(T) against ωB97M-V": {"on_each_member's_sign": {"agree": 4, "disagree": 0, "too_close_to_tell": 2}, "on_each_pair's_order": {"agree": 11, "disagree": 0, "too_close_to_tell": 4}, "mean_difference": -0.117, "mean_absolute_difference_as_percent_of_the_mean_size": 72.2, "mean_absolute_difference_in_changes_between_members_as_percent_of_their_mean_size": 31.0}}}]}